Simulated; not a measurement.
{"formula": "Rh2RuIrSe8", "space_group": "P2/m", "property": "plasma frequency and Fermi velocity", "method": {"name": "r²SCAN", "program": "The DFT code and BoltzTraP2 26.3.1", "known_error": "In our tests on 28 metals, its plasma frequencies missed the measured ones by 13% in the median and were mostly too high, most of all in the magnets Fe and FeSn, at 1.7 and 2.6 times the measured."}, "notes": ["BoltzTraP2 interpolated the bands from 700 irreducible k-points. The sums over the Fermi surface are at 300 K, without spin–orbit coupling. The plasma frequency is Drude's, unscreened. All electrons are taken to have one mean free path λ, which isn't calculated. Correlations that make electrons heavier are left out."], "values": {"plasma_frequency_eV": 3.14, "rms_fermi_velocity_1e5_m_per_s": 3.26, "resistivity_times_mean_free_path_1e-16_ohm_m2": 17.5, "lowest_plasma_frequency_eV": 2.98, "highest_plasma_frequency_eV": 3.29, "resistivity_times_mean_free_path_along_best_axis_1e-16_ohm_m2": 15.2, "resistivity_times_mean_free_path_along_worst_axis_1e-16_ohm_m2": 19.7}, "structure": {"cell": {"a": 5.041, "b": 7.599, "c": 5.996, "beta": 90.27}, "sites": [["Rh", "2i", 0, 0.2489, 0], ["Ru", "1g", 0.5, 0, 0.5], ["Ir", "1h", 0.5, 0.5, 0.5], ["Se", "2m", 0.2887, 0, 0.8713], ["Se", "2n", 0.2848, 0.5, 0.8734], ["Se", "4o", 0.2202, 0.248, 0.372]], "relaxed_in": "r²SCAN", "starting_structure": "a calculated one from the Alexandria database"}, "ground_state": {"method": "r²SCAN", "program": "dft", "energy_above_hull_meV_per_atom": 71, "magnetic_order": "none"}, "notes_on_the_results": {"notes": ["The plasma frequency is 3.29 eV along b, 3.13 at 5° from [10−1] and 2.98 at 5° from [101], with a root mean square of 3.14. On their own k-mesh, these sums have 0.68 states per eV and atom at the Fermi level.", "The resistivity times λ is 15.2 × 10⁻¹⁶ Ω m² along b, 18.0 at 3° from [10−1] and 19.7 at 7° from [101], with a harmonic mean of 17.5."]}, "run_times": {"this_property": ["r²SCAN single point with band energies, 5 runs (12 atoms, 200 k-points): from 13 s (bands at 104 k-points) to 30 s (bands at 700 k-points) on 16 vCPUs, summing to 1.8 min.", "BoltzTraP2, band interpolation and Boltzmann transport, 3 runs (12 atoms, 5 bands): from 3 s (104 irreducible k-points) to 4 s (700 irreducible k-points) on 4 vCPUs (AMD EPYC), summing to 11 s.", "Together these used 29 vCPU-minutes."]}}